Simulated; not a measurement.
{"series": "A molecule breaks one of a surface atom's bonds (the etchant: HCl; the proton's relay: none; the surface: Si(100)-(2×1), with one H on each dimer atom; the site: 1; the atom's end groups: H; the atom's bonds to the solid: 3; the kind of bond: one to the solid)", "what_changes": "the bond", "about": "These values are gathered from the members' own records, and the series may have further members that aren't given here. A pair of members is compared in the methods that have both. The methods disagree on it if two put it in opposite orders, each by more than any stated margin, and it's otherwise too close to tell if one is within that margin. Signs are counted likewise. A percentage is null where the mean size is within the margin. Agreement between methods doesn't show that they're right.", "quantities": [{"quantity": "the adsorption energy, in eV", "methods_and_checks": [{"for": ["to *Si (a back bond)"], "about": "Plane-wave PAW DFT on slabs in the DFT code, with no zero-point terms. A learned potential proposed the structures, r²SCAN+rVV10 converged them, and any other method is a single point on those. Where 17 saddles from the same search were set against experiments, mostly for small molecules on silicon and metals, r²SCAN+rVV10's energy from the gas was off by 0.38 eV on average (70% of their mean size), and too low in 16. Against seven measured activation energies of eliminations from silanes, halodisilanes and germanes in the gas, r²SCAN+rVV10 with zero-point terms was off by 0.18 eV on average (8%), and missed our mark on the changes between like reactions (0.28 eV off, or about 100% of their mean size). On those molecules ωB97M-V (7%) and CCSD(T) (5%) met our marks. The highest step of one atom's removal didn't predict the measured activation energies of eight whole etches of Si and SiO₂, and missed our mark. Three of those, all by halogens or their atoms, had a stage for which no path to a stable product was found, and the other five were off by 0.8 eV on average (about 80%). RPBE has no dispersion term, so can put a state that dispersion binds, as it does a large adsorbed molecule, far too high. The methods' agreement is therefore also counted without it."}, {"for": ["to *SiH (a dimer bond)"], "about": "Plane-wave PAW DFT on slabs in the DFT code, with no zero-point terms. A learned potential proposed the structures, r²SCAN+rVV10 converged them, and any other method is a single point on those. Where 17 saddles from the same search were set against experiments, mostly for small molecules on silicon and metals, r²SCAN+rVV10's energy from the gas was off by 0.38 eV on average (70% of their mean size), and too low in 16. Against seven measured activation energies of eliminations from silanes, halodisilanes and germanes in the gas, r²SCAN+rVV10 with zero-point terms was off by 0.18 eV on average (8%), and missed our mark on the changes between like reactions (0.28 eV off, or about 100% of their mean size). On those molecules ωB97M-V (7%) and CCSD(T) (5%) met our marks. The highest step of one atom's removal didn't predict the measured activation energies of eight whole etches of Si and SiO₂, and missed our mark. Three of those, all by halogens or their atoms, had a stage for which no path to a stable product was found, and the other five were off by 0.8 eV on average (about 80%). RPBE has no dispersion term, so can put a state that dispersion binds, as it does a large adsorbed molecule, far too high. The methods' agreement is therefore also counted without it. A value “on a cluster” is a hybrid's on the slab, corrected to the named method on a cluster that is cut from it, and so isn't independent of that hybrid's."}], "members": [{"member": "to *Si (a back bond)", "note": "Its own record lists a doubt.", "r²SCAN+rVV10": -0.17, "HSE06-D3(BJ)": -0.22, "rev-vdW-DF2": -0.17, "RPBE": 0.15, "ωB97M-V": -0.19}, {"member": "to *SiH (a dimer bond)", "note": "Its own record lists a doubt.", "r²SCAN+rVV10": -0.13, "RPBE": 0.08}]}, {"quantity": "the reaction energy, in eV", "methods_and_checks": [{"for": ["to *Si (a back bond)"], "about": "Plane-wave PAW DFT on slabs in the DFT code, with no zero-point terms. A learned potential proposed the structures, r²SCAN+rVV10 converged them, and any other method is a single point on those. Where 17 saddles from the same search were set against experiments, mostly for small molecules on silicon and metals, r²SCAN+rVV10's energy from the gas was off by 0.38 eV on average (70% of their mean size), and too low in 16. Against seven measured activation energies of eliminations from silanes, halodisilanes and germanes in the gas, r²SCAN+rVV10 with zero-point terms was off by 0.18 eV on average (8%), and missed our mark on the changes between like reactions (0.28 eV off, or about 100% of their mean size). On those molecules ωB97M-V (7%) and CCSD(T) (5%) met our marks. The highest step of one atom's removal didn't predict the measured activation energies of eight whole etches of Si and SiO₂, and missed our mark. Three of those, all by halogens or their atoms, had a stage for which no path to a stable product was found, and the other five were off by 0.8 eV on average (about 80%). RPBE has no dispersion term, so can put a state that dispersion binds, as it does a large adsorbed molecule, far too high. The methods' agreement is therefore also counted without it."}, {"for": ["to *SiH (a dimer bond)"], "about": "Plane-wave PAW DFT on slabs in the DFT code, with no zero-point terms. A learned potential proposed the structures, r²SCAN+rVV10 converged them, and any other method is a single point on those. Where 17 saddles from the same search were set against experiments, mostly for small molecules on silicon and metals, r²SCAN+rVV10's energy from the gas was off by 0.38 eV on average (70% of their mean size), and too low in 16. Against seven measured activation energies of eliminations from silanes, halodisilanes and germanes in the gas, r²SCAN+rVV10 with zero-point terms was off by 0.18 eV on average (8%), and missed our mark on the changes between like reactions (0.28 eV off, or about 100% of their mean size). On those molecules ωB97M-V (7%) and CCSD(T) (5%) met our marks. The highest step of one atom's removal didn't predict the measured activation energies of eight whole etches of Si and SiO₂, and missed our mark. Three of those, all by halogens or their atoms, had a stage for which no path to a stable product was found, and the other five were off by 0.8 eV on average (about 80%). RPBE has no dispersion term, so can put a state that dispersion binds, as it does a large adsorbed molecule, far too high. The methods' agreement is therefore also counted without it. A value “on a cluster” is a hybrid's on the slab, corrected to the named method on a cluster that is cut from it, and so isn't independent of that hybrid's."}], "members": [{"member": "to *Si (a back bond)", "note": "Its own record lists a doubt.", "r²SCAN+rVV10": -0.22, "HSE06-D3(BJ)": -0.19, "rev-vdW-DF2": -0.19, "RPBE": 0.23, "ωB97M-V": -0.28}, {"member": "to *SiH (a dimer bond)", "note": "Its own record lists a doubt.", "r²SCAN+rVV10": -0.94, "CCSD(T) on a cluster": -0.94, "HSE06-D3(BJ)": -0.93, "rev-vdW-DF2": -0.89, "RPBE": -0.43, "ωB97M-V": -1.02}], "agreement": {"margin": 0.03, "all methods but RPBE and CCSD(T) on a cluster": {"on_each_member's_sign": {"agree": 2, "disagree": 0}, "on_each_pair's_order": {"agree": 1, "disagree": 0}}, "all methods": {"on_each_member's_sign": {"agree": 1, "disagree": 1}, "on_each_pair's_order": {"agree": 1, "disagree": 0}}, "HSE06-D3(BJ) against r²SCAN+rVV10": {"on_each_member's_sign": {"agree": 2, "disagree": 0}, "on_each_pair's_order": {"agree": 1, "disagree": 0}, "mean_difference": 0.02, "mean_absolute_difference_as_percent_of_the_mean_size": 3.4, "mean_absolute_difference_in_changes_between_members_as_percent_of_their_mean_size": 2.8}, "rev-vdW-DF2 against r²SCAN+rVV10": {"on_each_member's_sign": {"agree": 2, "disagree": 0}, "on_each_pair's_order": {"agree": 1, "disagree": 0}, "mean_difference": 0.04, "mean_absolute_difference_as_percent_of_the_mean_size": 6.9, "mean_absolute_difference_in_changes_between_members_as_percent_of_their_mean_size": 2.8}, "ωB97M-V against r²SCAN+rVV10": {"on_each_member's_sign": {"agree": 2, "disagree": 0}, "on_each_pair's_order": {"agree": 1, "disagree": 0}, "mean_difference": -0.07, "mean_absolute_difference_as_percent_of_the_mean_size": 12.1, "mean_absolute_difference_in_changes_between_members_as_percent_of_their_mean_size": 2.8}, "RPBE against r²SCAN+rVV10": {"on_each_member's_sign": {"agree": 1, "disagree": 1}, "on_each_pair's_order": {"agree": 1, "disagree": 0}, "mean_difference": 0.48, "mean_absolute_difference_as_percent_of_the_mean_size": 82.8, "mean_absolute_difference_in_changes_between_members_as_percent_of_their_mean_size": 8.3}}}]}